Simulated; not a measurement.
{"formula": "Ba3InSe4Br", "space_group": "I4/mcm", "property": "point defect", "of": {"defect": "F on Se's site"}, "method": {"name": "r²SCAN+rVV10 supercell at one k-point, searched from several starting structures in PBEsol, corrected for its size, and set against HSE06's band edges", "program": "VASP 6.6.1, with our DFT code for the band edges and the permittivity, and pydefect 0.10.1 for the correction"}, "notes": ["Charges from +1 to −1 were calculated, in a supercell of 54 atoms whose images lie 9.7 Å apart. There, at one mean-value k-point, away from Γ, VASP relaxed 13 defect structures with PBEsol, and then, with r²SCAN+rVV10, the best at each charge that the defect held. A relaxation stops, often at its first step in the second functional, once it is predicted to gain under 4 meV more in the first or 8 meV in the second, and that gain is counted. One that runs out of steps may have up to 50 meV left. The size correction (after Kumagai and Oba) uses a static permittivity of 16 to 20 by axis.", "The remaining notes are on the crystal's structure and ground state.", "The gap in r²SCAN+rVV10 is typically 20 to 30% too narrow, by our tests."], "caution": "Some of these results are doubtful; see the notes after them.", "values": {"host_band_gap_eV": 3.15, "stable_charges": [1, -1], "further_charges_may_be_stable": true, "transition_levels": [{"charges": "+1/-1", "above_valence_band_eV": 1.85, "below_conduction_band_eV": 1.3}], "formation_energy_with_fermi_level_at_valence_band_top_eV": {"+1": -0.22, "0": 1.71, "-1": 3.48}, "formation_energy_with_fermi_level_in_mid_gap_eV": 1.36, "growth_for_these_energies": {"favours_the_defect": "most", "chemical_potentials_from_elements_at_0_K_eV": {"F": -4.85, "Se": -1.36}, "in_equilibrium_with": ["elemental In", "solid BaSe from the Materials Project", "solid Ba₂In₂Se₅ from the Materials Project", "solid BaBrF from the Materials Project"]}, "capture_of_a_carrier": {"charge_before": -1, "captures": "hole", "zero_phonon_line_eV": 1.77, "relaxation_energy_eV": 0.83, "mean_phonon_energy_meV": 17, "huang_rhys_factor": 48.4, "classical_barrier_to_nonradiative_capture_eV": 0.27, "emission_peak_if_radiative_eV": 0.95, "emission_width_at_300_K_eV": 0.5}}, "structure": {"cell": {"a": 8.663, "c": 14.992}, "sites": [["Ba", "4a", 0, 0, 0.25], ["Ba", "8h", 0.1506, 0.6506, 0], ["In", "4b", 0, 0.5, 0.25], ["Se", "16l", 0.1614, 0.6614, 0.3578], ["Br", "4c", 0, 0, 0]], "relaxed_in": "r²SCAN+rVV10", "starting_structure": "a calculated one from the Open Quantum Materials Database"}, "ground_state": {"method": "r²SCAN+rVV10", "program": "our DFT code", "energy_above_hull_meV_per_atom": 0, "magnetic_order": "none"}, "notes_on_the_results": {"notes": ["Aligned by the mean electrostatic potential, HSE06's valence-band top lies 0.31 eV below r²SCAN+rVV10's, and its conduction-band bottom 0.20 eV above r²SCAN+rVV10's, whose gap is 2.64 eV with the supercell's settings. Unless it is said below, a deep level stays put while those edges move, so its depth changes by that edge's shift.", "The level (+1/−1) takes more than one electron at once, but there the charge 0 lies 0.08 eV higher, so near that a negative U isn't shown.", "At a charge of +1, it has 3 Ba at 2.53 to 2.61 Å, where Se had 1 In at 2.55 Å and 3 Ba at 3.14 to 3.44 Å (of which 1 In is now 4.26 Å away), and lies 1.1 Å off the site, and one In atom has moved 1.3 Å away from the defect's site. At a charge of −1, it has 3 Ba at 2.55 to 2.59 Å and 1 In at 2.96 Å, where Se had 1 In at 2.55 Å and 3 Ba at 3.14 to 3.44 Å, and lies 1.4 Å off the site, and one In atom has moved 0.8 Å towards the defect's site.", "At a charge of −1 the defect can capture a hole from the valence-band top, which frees 1.77 eV. The atoms then move, by 7.1 amu^½ Å in mass-weighted distance, and give 0.83 eV to phonons, so the emission peaks at 0.95 eV. Of that relaxation, 0.20 eV is the correction for the cell's size, mostly for the ions' polarisation beyond it. The motion and its forces are only those within the cell. By the forces that set off that motion, the phonons' mean energy is 17 meV, and so the Huang–Rhys factor is 48. That makes the band 0.28 eV wide at half its height in the cold, and 0.50 eV at 300 K. The two states' parabolas cross 0.27 eV up, which is the classical barrier to capture without light. Any error in HSE06's gap passes into these energies. This capture is at the level (0/−1), 1.77 eV above the valence-band top and 1.38 eV below the conduction-band bottom. That isn't among the levels above, since the state at a charge of 0 misses being stable by 0.08 eV where it comes nearest. In that state, with one unpaired electron and 45% of the atoms' spin on one In, it has 3 Ba at 2.60 to 2.64 Å and 1 In at 3.00 Å, where Se had 1 In at 2.55 Å and 3 Ba at 3.14 to 3.44 Å, and lies 1.2 Å off the site. Stiff modes rule the phonons' mean energy, so the Huang–Rhys factor is a lower bound. The hole is taken from its band's edge, though by this method it first traps itself in this crystal, by 0.37 eV, which would lower the zero-phonon line by as much. In our tests in GaN, this method's emission peaks were 0.15 to 0.9 eV too low.", "Br₂ and F₂ are taken as no richer than at 1000 K and 1 bar, and all else is at 0 K. With the Fermi level less than 0.22 eV above the valence-band top its energy is below zero, so it would form until it had pushed the Fermi level back.", "Only the nearest neighbours are listed, so longer bonds may be left out. HSE06 often makes so wide a gap too narrow, by a few tenths of an eV or, in the widest, by over 2 eV, so levels may lie further from one edge or both than is given, and one just inside the true gap may be missed. The edges' error also passes into the formation energies of charged states, and of those with a shallow or localised carrier."], "on_the_method": {"known_error": "Twenty donors' levels were 0.15 eV from measured ones on average, but the seven deeper than 0.1 eV were 0.4 off and the worst 1.4; formation energies were 0.5 eV off for Schottky and Frenkel pairs, nearly all in halides, and a like calculation of neutral oxygen vacancies was 0.8 eV off."}}, "run_times": {"this_property": ["Our DFT code, r²SCAN single point, 2 runs (18 atoms): 13 s (16 k-points) and 21 s (75 k-points) on 4 vCPUs (AMD EPYC).", "Our DFT code, r²SCAN single point with band energies (18 atoms, 16 k-points, bands at 37 k-points): 15 s on 16 vCPUs (AMD EPYC).", "Our DFT code, r²SCAN single point with band energies, 2 runs (18 atoms, 16 k-points): 19 s (bands at 6 k-points) and 26 s (bands at 13 k-points) on 4 vCPUs (AMD EPYC).", "Our DFT code, HSE06 single point with band energies (18 atoms, 16 k-points, bands at 2 k-points): 2.0 min on 16 vCPUs (Intel Xeon).", "Our DFT code, r²SCAN single point with band energies (18 atoms, 32 k-points, bands at 4 k-points): 9 s on 4 vCPUs (AMD EPYC).", "Our DFT code, r²SCAN DFPT Γ-point phonons, permittivity and Born charges with their ground state (18 atoms, 32 k-points, further k-points of its own for the field's response): 92 s on 16 vCPUs (Intel Xeon).", "pydefect, finite-size charge corrections, 12 runs: 2 to 3 s each on 4 vCPUs (AMD EPYC), summing to 31 s.", "Its runs, timed or not, include those on the perfect crystal, and any on an element, but not those behind its hull of competing phases."]}}